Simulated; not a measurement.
{"formula": "ZnInGa", "space_group": "F-43m", "property": "relaxed structure and formation energy", "method": {"name": "r²SCAN", "program": "dft", "known_error": "On alloys and other crystals with few anions or none in our tests, it missed measured formation enthalpies by 0.05 eV per atom and volumes by 1.5% on average. Its competing phases and elements may have used any of our builds. Put on one zero, their energies agreed within 0.13 meV per atom in nine of ten, but about one magnetic run in fifty ended in another state."}, "notes": ["A learned potential took the relaxation's first steps, and DFT finished it. No distortion of lower symmetry was looked for, except any that an order of spins or orbitals brings, so the crystal may be unstable against one.", "The hull is built from a list of measured and predicted phases of these elements, in the same method. Most of those were relaxed by a learned potential and then loosely by DFT, which in a few left the potential's cell as it was.", "The states at the Fermi level are averaged over about 0.1 eV.", "The formation energy is relative to hcp Zn, tetragonal In and α-Ga.", "Our list of phases has no other structure of this formula, so none was compared."], "structure": {"cell": {"a": 6.287}, "sites": [["Zn", "4a", 0, 0, 0], ["In", "4c", 0.25, 0.25, 0.25], ["Ga", "4d", 0.75, 0.75, 0.75]], "relaxed_in": "r²SCAN", "before_relaxation": {"source": "a calculated one from the Alexandria database", "space_group": "F-43m", "cell": {"a": 6.395}, "sites": [["Zn", "4a", 0, 0, 0], ["In", "4c", 0.25, 0.25, 0.25], ["Ga", "4d", 0.75, 0.75, 0.75]]}}, "values": {"formation_energy_eV_per_atom": 0.04, "energy_above_hull_meV_per_atom": 45, "cohesive_energy_eV_per_atom": 2.2, "band_gap_eV": 0.0, "states_at_fermi_level_per_eV_per_atom": 0.34, "unenhanced_sommerfeld_coefficient_mJ_per_K2_per_mol_of_atoms": 0.79, "density_g_per_cm3": 6.68, "volume_Å3_per_atom": 20.71, "magnetic_order": "none", "dimensions_of_bonding": 3, "is_polar": false, "nearest_neighbours_Å": {"Zn–Ga": 2.72, "Zn–In": 2.72}, "neighbours": {"Zn": "4 Ga at 2.72 Å and 4 In at 2.72 Å", "In": "4 Zn at 2.72 Å and 6 Ga at 3.14 Å", "Ga": "4 Zn at 2.72 Å and 6 In at 3.14 Å"}, "lowest_mixture_of_other_formulas": [{"formula": "ZnIn2", "space_group": "Fm-3m", "share_of_atoms": 0.5, "formation_energy_eV_per_atom": -0.011, "structure_is_from": "Alexandria"}, {"formula": "Ga", "share_of_atoms": 0.333}, {"formula": "Zn", "share_of_atoms": 0.167}], "energy_above_that_mixture_meV_per_atom": 45}, "notes_on_the_results": {"notes": ["No lower state came from starting with parallel spins."]}, "run_times": {"relaxation_and_ground_state": ["The learned potential PET-MAD, first guess at the structure, which DFT may not use (3 atoms): 13 s on 4 vCPUs (Intel Xeon).", "r²SCAN single point, 4 runs (3 atoms): from 5 s (5×5×5 k-mesh, spin-polarised) to 6 s (8×8×8 k-mesh, spin-polarised, light settings) on 4 vCPUs (Intel Xeon), summing to 21 s.", "r²SCAN relaxation, 2 runs (3 atoms, 4 steps): 8 s (9×9×9 k-mesh) and 18 s (15×15×15 k-mesh) on 4 vCPUs (Intel Xeon).", "r²SCAN single point with band energies (3 atoms, 9×9×9 k-mesh, bands at 132 k-points): 9 s on 4 vCPUs (Intel Xeon).", "Together these used 4.6 vCPU-minutes."]}}